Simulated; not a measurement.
{"formula": "BaSrMg10", "space_group": "Pmmm", "property": "relaxed structure and formation energy", "method": {"name": "r²SCAN", "program": "dft", "known_error": "On alloys and other crystals with few anions or none in our tests, it missed measured formation enthalpies by 0.05 eV per atom and volumes by 1.5% on average. Its competing phases and elements may have used any of our builds. Put on one zero, their energies agreed within 0.13 meV per atom in nine of ten, but about one magnetic run in fifty ended in another state."}, "notes": ["A learned potential took the relaxation's first steps, and DFT finished it. No distortion of lower symmetry was looked for, except any that an order of spins or orbitals brings, so the crystal may be unstable against one.", "The hull is built from a list of measured and predicted phases of these elements, in the same method. Most of those were relaxed by a learned potential and then loosely by DFT, which in a few left the potential's cell as it was.", "The states at the Fermi level are averaged over about 0.1 eV.", "A label such as Mg1 counts that element's sites, in the structure's order.", "The formation energy is relative to bcc Ba, fcc Sr (ferromagnetic in r²SCAN, unlike the real metal; the moments lower that metal by about 8 meV per Sr atom) and hcp Mg.", "Our list of phases has no other structure of this formula, so none was compared."], "values": {"formation_energy_eV_per_atom": -0.06, "energy_above_hull_meV_per_atom": 19, "cohesive_energy_eV_per_atom": 1.81, "band_gap_eV": 0.0, "states_at_fermi_level_per_eV_per_atom": 0.56, "unenhanced_sommerfeld_coefficient_mJ_per_K2_per_mol_of_atoms": 1.31, "density_g_per_cm3": 2.27, "volume_Å3_per_atom": 28.57, "magnetic_order": "none", "dimensions_of_bonding": 3, "is_polar": false, "nearest_neighbours_Å": {"Mg–Mg": 3.07, "Sr–Mg": 3.58, "Ba–Mg": 3.65}, "neighbours": {"Ba": "18 Mg at 3.65 to 4.05 Å", "Sr": "18 Mg at 3.58 to 4.02 Å", "Mg1": "8 Mg (4 at 3.07 and 4 at 3.12 Å) and 4 Sr at 4.02 Å [icosahedron]", "Mg2": "8 Mg (4 at 3.13 and 4 at 3.16 Å) and 4 Ba at 4.02 Å [icosahedron]", "Mg3": "9 Mg (6 at 3.07 to 3.11 and 3 at 3.53 to 3.62 Å), 2 Sr at 3.60 Å and 1 Ba at 3.68 Å", "Mg4": "8 Mg (4 at 3.09, 2 at 3.13 and 2 at 3.62 Å), 1 Sr at 3.58 Å and 2 Ba at 3.65 Å", "Mg5": "8 Mg at 3.09 to 3.16 Å, 2 Sr at 4.00 Å and 2 Ba at 4.05 Å [icosahedron]"}, "lowest_mixture_of_other_formulas": [{"formula": "Ba2Mg17", "space_group": "R-3m", "share_of_atoms": 0.707, "formation_energy_eV_per_atom": -0.068, "structure_is_from": "the Materials Project"}, {"formula": "SrMg2", "space_group": "P6_3/mmc", "share_of_atoms": 0.25, "formation_energy_eV_per_atom": -0.111, "structure_is_from": "the Materials Project"}, {"formula": "Ba6Mg23", "space_group": "Fm-3m", "share_of_atoms": 0.043, "formation_energy_eV_per_atom": -0.084, "structure_is_from": "the Materials Project"}], "energy_above_that_mixture_meV_per_atom": 19}, "structure": {"cell": {"a": 5.029, "b": 6.264, "c": 10.884}, "sites": [["Ba", "1a", 0, 0, 0], ["Sr", "1g", 0, 0.5, 0.5], ["Mg", "1d", 0.5, 0, 0.5], ["Mg", "1f", 0.5, 0.5, 0], ["Mg", "2q", 0, 0, 0.3378], ["Mg", "2r", 0, 0.5, 0.1713], ["Mg", "4v", 0.5, 0.2512, 0.2529]], "relaxed_in": "r²SCAN", "before_relaxation": {"source": "a calculated one from the Alexandria database", "space_group": "Pmmm", "cell": {"a": 5.108, "b": 6.192, "c": 10.849}, "sites": [["Ba", "1a", 0, 0, 0], ["Sr", "1g", 0, 0.5, 0.5], ["Mg", "1d", 0.5, 0, 0.5], ["Mg", "1f", 0.5, 0.5, 0], ["Mg", "2q", 0, 0, 0.3364], ["Mg", "2r", 0, 0.5, 0.1713], ["Mg", "4v", 0.5, 0.2513, 0.2531]]}}, "notes_on_the_results": {"notes": ["The relaxed crystal is itself among the listed phases, one from Alexandria.", "No moments survive from a start with parallel spins."]}, "run_times": {"relaxation_and_ground_state": ["The learned potential PET-MAD, first guess at the structure, which DFT may not use (12 atoms): 10 s on 4 vCPUs (AMD EPYC).", "r²SCAN single point, 3 runs (12 atoms): from 11 s (108 k-points, light settings) to 32 s (36 k-points, spin-polarised) on 4 vCPUs (AMD EPYC), summing to 62 s.", "r²SCAN single point (12 atoms, 252 k-points): 9 s on 16 vCPUs (AMD EPYC).", "r²SCAN relaxation, 2 runs (12 atoms): 11 s (120 k-points, 3 steps) and 13 s (252 k-points, 4 steps) on 16 vCPUs (AMD EPYC).", "r²SCAN single point with band energies (12 atoms, 140 k-points, bands at 150 k-points): 11 s on 16 vCPUs (AMD EPYC).", "Together these used 17 vCPU-minutes."]}}